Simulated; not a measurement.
{"series": "Dopants on 2.78% of the Cd sites of wurtzite CdS (5.5×10²⁰ cm⁻³)", "what_changes": "the dopant", "about": "These values are gathered from the members' own records, and the series may have further members that aren't given here. A pair of members is compared in the methods that have both. The methods disagree on it if two put it in opposite orders, each by more than any stated margin, and it's otherwise too close to tell if one is within that margin. Signs are counted likewise. A percentage is null where the mean size is within the margin. Agreement between methods doesn't show that they're right.", "quantities": [{"quantity": "free electrons for each dopant, with holes negative", "methods_and_checks": ["Plane-wave PAW calculations in VASP 6.6.1 (our patched build) of ordered supercells with the undoped lattice, on r²SCAN's structures (with rVV10 in a layered host), with no spin–orbit coupling. Our own script unfolds their bands onto the host's."], "members": [{"member": "Al", "HSE06": 1.0, "r²SCAN": 1.0, "TASK": 1.0, "LAK": 1.0}, {"member": "Ga", "HSE06": 1.0, "r²SCAN": 1.0, "TASK": 1.0, "LAK": 1.0}, {"member": "In", "note": "In TASK it mixes so much with the band that its mass is rough.", "HSE06": 1.0, "r²SCAN": 1.0, "TASK": 1.0, "LAK": 1.0}], "agreement": {"margin": 0.15, "all methods": {"on_each_member's_sign": {"agree": 3, "disagree": 0}, "on_each_pair's_order": {"agree": 0, "disagree": 0, "too_close_to_tell": 3}}, "r²SCAN against HSE06": {"on_each_member's_sign": {"agree": 3, "disagree": 0}, "on_each_pair's_order": {"agree": 0, "disagree": 0, "too_close_to_tell": 3}, "mean_difference": 0.0, "mean_absolute_difference_as_percent_of_the_mean_size": 0.0, "mean_absolute_difference_in_changes_between_members_as_percent_of_their_mean_size": null}, "TASK against HSE06": {"on_each_member's_sign": {"agree": 3, "disagree": 0}, "on_each_pair's_order": {"agree": 0, "disagree": 0, "too_close_to_tell": 3}, "mean_difference": 0.0, "mean_absolute_difference_as_percent_of_the_mean_size": 0.0, "mean_absolute_difference_in_changes_between_members_as_percent_of_their_mean_size": null}, "LAK against HSE06": {"on_each_member's_sign": {"agree": 3, "disagree": 0}, "on_each_pair's_order": {"agree": 0, "disagree": 0, "too_close_to_tell": 3}, "mean_difference": 0.0, "mean_absolute_difference_as_percent_of_the_mean_size": 0.0, "mean_absolute_difference_in_changes_between_members_as_percent_of_their_mean_size": null}}}, {"quantity": "the change in the gap between the host's band edges, at the undoped lattice, in eV", "methods_and_checks": ["Plane-wave PAW calculations in VASP 6.6.1 (our patched build) of ordered supercells with the undoped lattice, on r²SCAN's structures (with rVV10 in a layered host), with no spin–orbit coupling. Our own script unfolds their bands onto the host's. None of these functionals has the carriers' dynamical screening, which narrows a real doped crystal's gap, and only the hybrid has part of their exchange. The gap's narrowing by carriers missed our check: for Si in β-Ga₂O₃ and Zn in GaAs, HSE06 gave only about 12% of that inferred from measurements, and the meta-GGAs about 5%. For 11 isovalent dopants in tetrahedral hosts and In₂O₃, HSE06's change of gap, with the lattice free, always had the measured sign, and a median error of 0.02 eV, or 18% (15 to 34% in the meta-GGAs). It missed our check on the differences between one host's dopants. The array's shape matters. For 147 dopants in two shapes of cell, scaled to one concentration, r²SCAN's change of gap differed by a median of 0.012 eV (28% of it), and for one in ten by over 0.04 eV, or more than its own size. The edges are the host's own, at Γ and at Γ, and each is the mean of any states that the dopant splits, at one k-point of the cell. Its own states, a split-off one or another valley may lie further into the gap."], "members": [{"member": "Al", "HSE06": -0.076, "r²SCAN": -0.02, "TASK": -0.045, "LAK": -0.017}, {"member": "Ga", "HSE06": -0.121, "r²SCAN": -0.072, "TASK": -0.118, "LAK": -0.068}, {"member": "In", "note": "In TASK it mixes so much with the band that its mass is rough.", "HSE06": -0.122, "r²SCAN": -0.072, "TASK": -0.122, "LAK": -0.065}], "agreement": {"margin": 0.01, "all methods": {"on_each_member's_sign": {"agree": 3, "disagree": 0}, "on_each_pair's_order": {"agree": 2, "disagree": 0, "too_close_to_tell": 1}}, "r²SCAN against HSE06": {"on_each_member's_sign": {"agree": 3, "disagree": 0}, "on_each_pair's_order": {"agree": 2, "disagree": 0, "too_close_to_tell": 1}, "mean_difference": 0.0517, "mean_absolute_difference_as_percent_of_the_mean_size": 48.6, "mean_absolute_difference_in_changes_between_members_as_percent_of_their_mean_size": 15.2}, "TASK against HSE06": {"on_each_member's_sign": {"agree": 3, "disagree": 0}, "on_each_pair's_order": {"agree": 2, "disagree": 0, "too_close_to_tell": 1}, "mean_difference": 0.0113, "mean_absolute_difference_as_percent_of_the_mean_size": 10.7, "mean_absolute_difference_in_changes_between_members_as_percent_of_their_mean_size": 67.4}, "LAK against HSE06": {"on_each_member's_sign": {"agree": 3, "disagree": 0}, "on_each_pair's_order": {"agree": 2, "disagree": 0, "too_close_to_tell": 1}, "mean_difference": 0.0563, "mean_absolute_difference_as_percent_of_the_mean_size": 53.0, "mean_absolute_difference_in_changes_between_members_as_percent_of_their_mean_size": 13.0}}}, {"quantity": "the change in the gap once the lattice is free, in eV", "methods_and_checks": ["Plane-wave PAW calculations in VASP 6.6.1 (our patched build) of ordered supercells with the undoped lattice, on r²SCAN's structures (with rVV10 in a layered host), with no spin–orbit coupling. Our own script unfolds their bands onto the host's. None of these functionals has the carriers' dynamical screening, which narrows a real doped crystal's gap, and only the hybrid has part of their exchange. The gap's narrowing by carriers missed our check: for Si in β-Ga₂O₃ and Zn in GaAs, HSE06 gave only about 12% of that inferred from measurements, and the meta-GGAs about 5%. For 11 isovalent dopants in tetrahedral hosts and In₂O₃, HSE06's change of gap, with the lattice free, always had the measured sign, and a median error of 0.02 eV, or 18% (15 to 34% in the meta-GGAs). It missed our check on the differences between one host's dopants. The array's shape matters. For 147 dopants in two shapes of cell, scaled to one concentration, r²SCAN's change of gap differed by a median of 0.012 eV (28% of it), and for one in ten by over 0.04 eV, or more than its own size. The edges are the host's own, at Γ and at Γ, and each is the mean of any states that the dopant splits, at one k-point of the cell. Its own states, a split-off one or another valley may lie further into the gap. To that is added the undoped host's change of gap, in r²SCAN, under the strain that would free the doped cell."], "members": [{"member": "Al", "HSE06": -0.075, "r²SCAN": -0.019, "TASK": -0.044, "LAK": -0.016}, {"member": "Ga", "HSE06": -0.121, "r²SCAN": -0.072, "TASK": -0.118, "LAK": -0.067}, {"member": "In", "note": "In TASK it mixes so much with the band that its mass is rough.", "HSE06": -0.137, "r²SCAN": -0.088, "TASK": -0.137, "LAK": -0.081}], "agreement": {"margin": 0.01, "all methods": {"on_each_member's_sign": {"agree": 3, "disagree": 0}, "on_each_pair's_order": {"agree": 3, "disagree": 0}}, "r²SCAN against HSE06": {"on_each_member's_sign": {"agree": 3, "disagree": 0}, "on_each_pair's_order": {"agree": 3, "disagree": 0}, "mean_difference": 0.0513, "mean_absolute_difference_as_percent_of_the_mean_size": 46.2, "mean_absolute_difference_in_changes_between_members_as_percent_of_their_mean_size": 11.3}, "TASK against HSE06": {"on_each_member's_sign": {"agree": 3, "disagree": 0}, "on_each_pair's_order": {"agree": 3, "disagree": 0}, "mean_difference": 0.0113, "mean_absolute_difference_as_percent_of_the_mean_size": 10.2, "mean_absolute_difference_in_changes_between_members_as_percent_of_their_mean_size": 50.0}, "LAK against HSE06": {"on_each_member's_sign": {"agree": 3, "disagree": 0}, "on_each_pair's_order": {"agree": 3, "disagree": 0}, "mean_difference": 0.0563, "mean_absolute_difference_as_percent_of_the_mean_size": 50.8, "mean_absolute_difference_in_changes_between_members_as_percent_of_their_mean_size": 8.1}}}, {"quantity": "the Fermi level's depth into the conduction band, in eV", "methods_and_checks": ["Plane-wave PAW calculations in VASP 6.6.1 (our patched build) of ordered supercells with the undoped lattice, on r²SCAN's structures (with rVV10 in a layered host), with no spin–orbit coupling. Our own script unfolds their bands onto the host's. The rise of the absorption edge, or of the Fermi level over the valence edge, missed our check: for 10 donors in oxides and GaN, HSE06's was always above the measured one, by a median of 0.24 eV, or 82%, and the meta-GGAs' by 0.23 to 0.29 eV. It had the right order in 39 of the 41 pairs of one lab's samples that differ by over 0.05 eV. Between two shapes of cell, for 120 donors and acceptors in r²SCAN, the dopant's effect on the Fermi level differed by a median of 0.006 eV (2% of its depth), and for one in ten by over 0.04 eV (9%). Its effect on the mass differed by under 4% of the mass for nine in ten."], "members": [{"member": "Al", "HSE06": 0.96, "r²SCAN": 0.936, "TASK": 0.813, "LAK": 0.875}, {"member": "Ga", "HSE06": 0.957, "r²SCAN": 0.931, "TASK": 0.781, "LAK": 0.87}, {"member": "In", "note": "In TASK it mixes so much with the band that its mass is rough.", "HSE06": 0.934, "r²SCAN": 0.909, "TASK": 0.718, "LAK": 0.848}], "agreement": {"margin": 0.03, "all methods": {"on_each_member's_sign": {"agree": 3, "disagree": 0}, "on_each_pair's_order": {"agree": 0, "disagree": 0, "too_close_to_tell": 3}}, "r²SCAN against HSE06": {"on_each_member's_sign": {"agree": 3, "disagree": 0}, "on_each_pair's_order": {"agree": 0, "disagree": 0, "too_close_to_tell": 3}, "mean_difference": -0.025, "mean_absolute_difference_as_percent_of_the_mean_size": 2.6, "mean_absolute_difference_in_changes_between_members_as_percent_of_their_mean_size": null}, "TASK against HSE06": {"on_each_member's_sign": {"agree": 3, "disagree": 0}, "on_each_pair's_order": {"agree": 0, "disagree": 0, "too_close_to_tell": 3}, "mean_difference": -0.18, "mean_absolute_difference_as_percent_of_the_mean_size": 18.9, "mean_absolute_difference_in_changes_between_members_as_percent_of_their_mean_size": null}, "LAK against HSE06": {"on_each_member's_sign": {"agree": 3, "disagree": 0}, "on_each_pair's_order": {"agree": 0, "disagree": 0, "too_close_to_tell": 3}, "mean_difference": -0.086, "mean_absolute_difference_as_percent_of_the_mean_size": 9.0, "mean_absolute_difference_in_changes_between_members_as_percent_of_their_mean_size": null}}}, {"quantity": "the electrons' optical mass, in free electron masses", "methods_and_checks": ["Plane-wave PAW calculations in VASP 6.6.1 (our patched build) of ordered supercells with the undoped lattice, on r²SCAN's structures (with rVV10 in a layered host), with no spin–orbit coupling. Our own script unfolds their bands onto the host's. The masses missed our check against measured plasma energies: for 10 pairs of host and dopant, HSE06's median error was 32%, and the meta-GGAs' 19 to 34%. In HSE06, Mo in In₂O₃ got no mass, and counts as a miss. P in Ge was within 1%, Sn in In₂O₃ about 10% too light, C in GaAs 45% too heavy, and Nb in SrTiO₃ 65% too light. Two labs' masses for Al in ZnO themselves differ by a factor of 1.8. Between two shapes of cell, for 120 donors and acceptors in r²SCAN, the dopant's effect on the Fermi level differed by a median of 0.006 eV (2% of its depth), and for one in ten by over 0.04 eV (9%). Its effect on the mass differed by under 4% of the mass for nine in ten."], "members": [{"member": "Al", "HSE06": 0.356, "r²SCAN": 0.378, "TASK": 0.4, "LAK": 0.385}, {"member": "Ga", "HSE06": 0.355, "r²SCAN": 0.379, "TASK": 0.414, "LAK": 0.386}, {"member": "In", "note": "In TASK it mixes so much with the band that its mass is rough.", "HSE06": 0.364, "r²SCAN": 0.391, "TASK": 0.458, "LAK": 0.398}], "agreement": {"margin": 0.03, "all methods": {"on_each_member's_sign": {"agree": 3, "disagree": 0}, "on_each_pair's_order": {"agree": 0, "disagree": 0, "too_close_to_tell": 3}}, "r²SCAN against HSE06": {"on_each_member's_sign": {"agree": 3, "disagree": 0}, "on_each_pair's_order": {"agree": 0, "disagree": 0, "too_close_to_tell": 3}, "mean_difference": 0.0243, "mean_absolute_difference_as_percent_of_the_mean_size": 6.8, "mean_absolute_difference_in_changes_between_members_as_percent_of_their_mean_size": null}, "TASK against HSE06": {"on_each_member's_sign": {"agree": 3, "disagree": 0}, "on_each_pair's_order": {"agree": 0, "disagree": 0, "too_close_to_tell": 3}, "mean_difference": 0.0657, "mean_absolute_difference_as_percent_of_the_mean_size": 18.3, "mean_absolute_difference_in_changes_between_members_as_percent_of_their_mean_size": null}, "LAK against HSE06": {"on_each_member's_sign": {"agree": 3, "disagree": 0}, "on_each_pair's_order": {"agree": 0, "disagree": 0, "too_close_to_tell": 3}, "mean_difference": 0.0313, "mean_absolute_difference_as_percent_of_the_mean_size": 8.7, "mean_absolute_difference_in_changes_between_members_as_percent_of_their_mean_size": null}}}, {"quantity": "the electrons' optical mass over that of the undoped host's rigid bands with as many, less one, in %", "methods_and_checks": ["Plane-wave PAW calculations in VASP 6.6.1 (our patched build) of ordered supercells with the undoped lattice, on r²SCAN's structures (with rVV10 in a layered host), with no spin–orbit coupling. Our own script unfolds their bands onto the host's. Between two shapes of cell, for 120 donors and acceptors in r²SCAN, the dopant's effect on the Fermi level differed by a median of 0.006 eV (2% of its depth), and for one in ten by over 0.04 eV (9%). Its effect on the mass differed by under 4% of the mass for nine in ten."], "members": [{"member": "Al", "HSE06": -1.0, "r²SCAN": 1.0, "TASK": 1.0, "LAK": 1.0}, {"member": "Ga", "HSE06": -1.0, "r²SCAN": 1.0, "TASK": 5.0, "LAK": 1.0}, {"member": "In", "note": "In TASK it mixes so much with the band that its mass is rough.", "HSE06": 2.0, "r²SCAN": 4.0, "TASK": 16.0, "LAK": 4.0}], "agreement": {"margin": 8.0, "all methods": {"on_each_member's_sign": {"agree": 0, "disagree": 0, "too_close_to_tell": 3}, "on_each_pair's_order": {"agree": 0, "disagree": 0, "too_close_to_tell": 3}}, "r²SCAN against HSE06": {"on_each_member's_sign": {"agree": 0, "disagree": 0, "too_close_to_tell": 3}, "on_each_pair's_order": {"agree": 0, "disagree": 0, "too_close_to_tell": 3}, "mean_difference": 2.0, "mean_absolute_difference_as_percent_of_the_mean_size": null, "mean_absolute_difference_in_changes_between_members_as_percent_of_their_mean_size": null}, "TASK against HSE06": {"on_each_member's_sign": {"agree": 0, "disagree": 0, "too_close_to_tell": 3}, "on_each_pair's_order": {"agree": 0, "disagree": 0, "too_close_to_tell": 3}, "mean_difference": 7.33, "mean_absolute_difference_as_percent_of_the_mean_size": null, "mean_absolute_difference_in_changes_between_members_as_percent_of_their_mean_size": null}, "LAK against HSE06": {"on_each_member's_sign": {"agree": 0, "disagree": 0, "too_close_to_tell": 3}, "on_each_pair's_order": {"agree": 0, "disagree": 0, "too_close_to_tell": 3}, "mean_difference": 2.0, "mean_absolute_difference_as_percent_of_the_mean_size": null, "mean_absolute_difference_in_changes_between_members_as_percent_of_their_mean_size": null}}}, {"quantity": "the rise of the vertical absorption edge with electrons, at the undoped lattice, in eV", "methods_and_checks": ["Plane-wave PAW calculations in VASP 6.6.1 (our patched build) of ordered supercells with the undoped lattice, on r²SCAN's structures (with rVV10 in a layered host), with no spin–orbit coupling. Our own script unfolds their bands onto the host's. None of these functionals has the carriers' dynamical screening, which narrows a real doped crystal's gap, and only the hybrid has part of their exchange. The rise of the absorption edge, or of the Fermi level over the valence edge, missed our check: for 10 donors in oxides and GaN, HSE06's was always above the measured one, by a median of 0.24 eV, or 82%, and the meta-GGAs' by 0.23 to 0.29 eV. It had the right order in 39 of the 41 pairs of one lab's samples that differ by over 0.05 eV."], "members": [{"member": "Al", "HSE06": 1.031, "r²SCAN": 1.056, "TASK": 0.909, "LAK": 0.993}, {"member": "Ga", "HSE06": 0.983, "r²SCAN": 0.998, "TASK": 0.804, "LAK": 0.937}, {"member": "In", "note": "In TASK it mixes so much with the band that its mass is rough.", "HSE06": 0.96, "r²SCAN": 0.976, "TASK": 0.737, "LAK": 0.918}], "agreement": {"margin": 0.03, "all methods": {"on_each_member's_sign": {"agree": 3, "disagree": 0}, "on_each_pair's_order": {"agree": 2, "disagree": 0, "too_close_to_tell": 1}}, "r²SCAN against HSE06": {"on_each_member's_sign": {"agree": 3, "disagree": 0}, "on_each_pair's_order": {"agree": 2, "disagree": 0, "too_close_to_tell": 1}, "mean_difference": 0.0187, "mean_absolute_difference_as_percent_of_the_mean_size": 1.9, "mean_absolute_difference_in_changes_between_members_as_percent_of_their_mean_size": 14.1}, "TASK against HSE06": {"on_each_member's_sign": {"agree": 3, "disagree": 0}, "on_each_pair's_order": {"agree": 2, "disagree": 0, "too_close_to_tell": 1}, "mean_difference": -0.175, "mean_absolute_difference_as_percent_of_the_mean_size": 17.6, "mean_absolute_difference_in_changes_between_members_as_percent_of_their_mean_size": 142.3}, "LAK against HSE06": {"on_each_member's_sign": {"agree": 3, "disagree": 0}, "on_each_pair's_order": {"agree": 2, "disagree": 0, "too_close_to_tell": 1}, "mean_difference": -0.042, "mean_absolute_difference_as_percent_of_the_mean_size": 4.2, "mean_absolute_difference_in_changes_between_members_as_percent_of_their_mean_size": 11.3}}}, {"quantity": "the lattice's mean linear strain over the dopants' density, in Å³", "methods_and_checks": ["r²SCAN in VASP 6.6.1 (our patched build): the stress of an ordered supercell, relaxed at the undoped lattice, over the host's stiffness. Against measured lattices, for 17 dopants in Si, Ge, diamond, GaAs, GaSb and two oxides, the median error in the strain over the dopants' density was 0.25 Å³, or 9%, with every sign right, which passed our check. In those oxides, Nb's in SrTiO₃ was 1% too large, and Sn's in In₂O₃ 37% too small. It has no layered host."], "members": [{"member": "Al", "r²SCAN": -1.27}, {"member": "Ga", "r²SCAN": -0.83}, {"member": "In", "note": "In TASK it mixes so much with the band that its mass is rough.", "r²SCAN": 3.06}]}, {"quantity": "the scattering potential for electrons, in eV Å³", "methods_and_checks": ["Plane-wave PAW calculations in VASP 6.6.1 (our patched build) of ordered supercells with the undoped lattice, on r²SCAN's structures (with rVV10 in a layered host), with no spin–orbit coupling. Our own script unfolds their bands onto the host's. The array folds host states near the conduction edge onto each other, and the dopant's self-consistent potential mixes them. The scattering potential is the root-mean-square matrix element between those that first become nearly level, about 0.85 eV from the edge and 0.47 Å⁻¹ apart, times the cell's volume. Where a second band is nearly level at the same wavevector, the mean includes the element with it too, which may be zero by symmetry. In the Born approximation the rate of scattering between them goes as its square. It isn't a mobility, and says nothing of scattering between other states. It's left out where the dopant mixes them strongly with further levels. It hasn't been checked against measurements."], "members": [{"member": "Al", "HSE06": 64.0, "r²SCAN": 49.0, "TASK": 56.0, "LAK": 60.0}, {"member": "Ga", "HSE06": 170.0, "r²SCAN": 160.0, "LAK": 170.0}, {"member": "In", "note": "In TASK it mixes so much with the band that its mass is rough.", "HSE06": 200.0, "r²SCAN": 180.0, "LAK": 190.0}], "agreement": {"margin": 10.0, "all methods": {"on_each_member's_sign": {"agree": 3, "disagree": 0}, "on_each_pair's_order": {"agree": 3, "disagree": 0}}, "r²SCAN against HSE06": {"on_each_member's_sign": {"agree": 3, "disagree": 0}, "on_each_pair's_order": {"agree": 3, "disagree": 0}, "mean_difference": -15.0, "mean_absolute_difference_as_percent_of_the_mean_size": 10.4, "mean_absolute_difference_in_changes_between_members_as_percent_of_their_mean_size": 7.4}, "LAK against HSE06": {"on_each_member's_sign": {"agree": 3, "disagree": 0}, "on_each_pair's_order": {"agree": 3, "disagree": 0}, "mean_difference": -4.67, "mean_absolute_difference_as_percent_of_the_mean_size": 3.2, "mean_absolute_difference_in_changes_between_members_as_percent_of_their_mean_size": 7.4}}}]}